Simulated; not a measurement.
{"formula": "Na3P", "space_group": "P6_3/mmc", "property": "electric field gradients and quadrupole couplings", "method": {"name": "r²SCAN", "program": "dft", "known_error": "In our tests on 74 crystals, 83 quadrupole couplings of various elements lay typically 10% from the measured ones, and within 25% four times in five, though small ones can be far off."}, "notes": ["The gradients are for atoms at rest. Vzz is the tensor's principal value of largest size. A coupling is the size of eQVzz/h, for the isotope's tabulated quadrupole moment Q (Stone, IAEA, INDC(NDS)-0833, 2021). A site's number counts its element's sites in the structure's order."], "values": {"sites": {"Na1": {"Vzz_1e21_V_per_m2": 2.35, "asymmetry": 0.0, "Vzz_axis": "along c", "isotope": "23Na", "quadrupole_coupling_size_MHz": 5.91, "highest_NQR_line_MHz": 2.96}, "Na2": {"Vzz_1e21_V_per_m2": -0.83, "asymmetry": 0.0, "Vzz_axis": "along c (along its bonds to Na and P)", "isotope": "23Na", "quadrupole_coupling_size_MHz": 2.09, "highest_NQR_line_MHz": 1.05}, "P": {"Vzz_1e21_V_per_m2": 0.91, "asymmetry": 0.0}}}, "structure": {"cell": {"a": 4.928, "c": 8.775}, "sites": [["Na", "2b", 0, 0, 0.25], ["Na", "4f", "1/3", "2/3", 0.5804], ["P", "2c", "1/3", "2/3", 0.25]], "relaxed_in": "r²SCAN", "starting_structure": "a measured one from the Crystallography Open Database"}, "ground_state": {"method": "r²SCAN", "program": "dft", "energy_above_hull_meV_per_atom": 0, "magnetic_order": "none"}, "notes_on_the_results": {"notes": ["The remaining notes are on the crystal's structure and ground state.", "At its size, the gap in r²SCAN is typically 20 to 40% too narrow, by our tests, and can be under half the real one."]}, "run_times": {"this_property": ["r²SCAN single point with electric field gradients (8 atoms, 320 k-points): 5 s on 4 vCPUs (AMD EPYC)."]}}